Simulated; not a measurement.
{"formula": "TlS2IO8", "space_group": "C2/m", "property": "band gap under pressure", "method": {"name": "r²SCAN, from cells of slightly less and more volume with the shape and atoms relaxed, at 0 K", "program": "dft", "known_error": "In our tests of r²SCAN on nine mostly stiff crystals without moments, the gap's dE/d ln V was on average 1.0 eV from the measured one and its dE/dP 7 meV per GPa, though a soft crystal's error per GPa can be many times that."}, "notes": ["The slopes leave out spin–orbit coupling, which can change them.", "The remaining notes are on the crystal's structure and ground state.", "The gap in r²SCAN is typically 20 to 30% too narrow, by our tests."], "caution": "Some of these results are doubtful; see the notes after them.", "values": {"gap_slope_with_pressure_meV_per_GPa": -52.3, "gap_slope_with_log_volume_eV": 0.46, "least_direct_gap_slope_with_log_volume_eV": 0.17, "hydrostatic_bulk_modulus_GPa": 8.7}, "structure": {"cell": {"a": 10.813, "b": 5.219, "c": 8.814, "beta": 121.21}, "sites": [["Tl", "2a", 0, 0, 0], ["S", "4i", 0.4065, 0, 0.234], ["I", "2c", 0, 0, 0.5], ["O", "4i", 0.2953, 0, 0.2776], ["O", "4i", 0.3635, 0, 0.0494], ["O", "8j", 0.009, 0.2696, 0.3222]], "relaxed_in": "r²SCAN", "starting_structure": "a calculated one from the Alexandria database"}, "ground_state": {"method": "r²SCAN", "program": "dft", "energy_above_hull_meV_per_atom": 15, "band_gap_eV": 3.07, "band_gap_with_spin_orbit_eV": 3.01, "magnetic_order": "none"}, "notes_on_the_results": {"notes": ["With 2% less and more volume (steps of 0.02 in ln V), and the shape and atoms relaxed, the pressure changes by +0.17 and −0.18 GPa, which is a bulk modulus of 8.7 GPa. Each 1% of volume changes a by 1.54%, b by −0.01% and c by 0.30%, and the angles too.", "The r²SCAN gap changes by −7 meV when squeezed and by +11 meV when stretched, so dE/d ln V is 0.46 eV and dE/dP is −52.3 meV per GPa.", "The least direct gap changes by −1 meV when squeezed and by +6 meV when stretched, so its dE/d ln V is 0.17 eV and its dE/dP is −19.1 meV per GPa. The two sides differ, so that slope is rough.", "Its elastic constants didn't settle whether the structure is mechanically stable, and these results are for it with its symmetry kept.", "A slope of under 1 eV in the volume is within the method's error, so even its sign is unsure."]}, "run_times": {"this_property": ["r²SCAN relaxation in a fixed cell, 9 runs (12 atoms, 192 k-points): from 11 s (5 steps) to 70 s (8 steps) on 16 vCPUs (Intel Xeon), summing to 4.2 min.", "r²SCAN single point with band energies, 3 runs (12 atoms, bands at 55 k-points): from 17 s (60 k-points) to 29 s (48 k-points) on 4 vCPUs (Intel Xeon), summing to 64 s.", "Together these used 71 vCPU-minutes."]}}